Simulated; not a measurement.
{"formula": "BiTeSe3", "space_group": "P2_1/m", "property": "Seebeck coefficient against doping and temperature", "of": {"carriers": "electrons"}, "method": {"name": "Boltzmann equation at a constant relaxation time, on r²SCAN's bands with spin–orbit coupling and without rVV10", "program": "The DFT code and BoltzTraP2 26.3.1", "known_error": "In our tests on six undoped semimetals at 300 K, it had the wrong sign in four, and missed the measured coefficients by 9 to 177 μV/K. In later tests with the DFT code on ScAs and WSi₂, whose bands overlap by over 1 eV, it had the right signs, and missed their small coefficients by up to 7 μV/K. Our only test on a doped crystal whose bands overlap by over 0.1 eV in r²SCAN was Cu₃SbSe₄, which is really a semiconductor, and there it missed measured coefficients by up to 340 μV/K. Our checks add no k-points between the lines that a note describes, so a value can occasionally be off by several times what they show, above all where many bands cross near an edge, as in a supercell."}, "notes": ["Each mass is that of one parabolic band with as many electrons and the same conductivity or Seebeck coefficient. Those are of the electrons alone, and count the undoped crystal's own among them.", "The values without an axis are for grains of all orientations side by side. In so low a symmetry the axes are the conductivity's principal ones, which are found anew at each doping and temperature.", "While one sign of carrier conducts, the coefficient depends on how the relaxation time changes with energy, and not on its length. The second set of values has scattering in proportion to the density of states, which in doped crystals missed measurements by more, nearly always falling short, and sometimes had the wrong sign. Among undoped semimetals it had the measured sign in CoSi, NbP, NbAs, TaAs and ScAs, but on r²SCAN's bands not in Fe₂VAl.", "Doping only moves the Fermi level in the static crystal's bands, which is crude at 10²¹ per cm³. Phonon drag and polarons are left out, and whether the crystal can be so doped or so heated isn't calculated."], "caution": "Some of these results are doubtful; see the notes after them.", "structure": {"cell": {"a": 6.873, "b": 4.35, "c": 10.546, "beta": 99.24}, "sites": [["Bi", "2e", 0.2367, 0.25, 0.488], ["Te", "2e", 0.3842, 0.25, 0.8508], ["Se", "2e", 0.5661, 0.25, 0.3326], ["Se", "2e", 0.7227, 0.25, 0.9726], ["Se", "2e", 0.951, 0.25, 0.6608]], "relaxed_in": "r²SCAN+rVV10", "starting_structure": "a calculated one from the Alexandria database"}, "values": {"net_doping_per_cm3": [1e+18, 1e+19, 1e+20, 1e+21], "seebeck_coefficient_microvolt_per_K": {"300 K": [0, 0, -1, -3], "600 K": [0, 0, -1, -3], "900 K": [-4, -4, -4, -3]}, "seebeck_coefficient_with_scattering_by_density_of_states_microvolt_per_K": {"300 K": [12, 12, 12, 9], "600 K": [13, 13, 13, 15], "900 K": [10, 10, 11, 15]}, "seebeck_coefficient_by_axis_microvolt_per_K": {"best conducting": {"300 K": [3, 3, 2, -5], "600 K": [4, 4, 3, -5], "900 K": [-1, -1, -1, -3]}, "second": {"300 K": [-7, -7, -6, 0], "600 K": [-8, -8, -7, 1], "900 K": [-10, -10, -9, -2]}, "third": {"300 K": [-8, -8, -7, 2], "600 K": [-17, -17, -15, 2], "900 K": [-23, -22, -20, 0]}}, "conductivity_over_relaxation_time_1e18_per_ohm_m_s": {"300 K": [81, 81, 81, 84], "600 K": [83, 83, 83, 84], "900 K": [83, 83, 83, 84]}, "conductivity_over_relaxation_time_by_axis_1e18_per_ohm_m_s": {"best conducting": {"300 K": [170, 170, 170, 170], "600 K": [180, 180, 180, 180], "900 K": [180, 180, 180, 180]}, "second": {"300 K": [54, 54, 54, 56], "600 K": [53, 53, 53, 54], "900 K": [51, 51, 52, 53]}, "third": {"300 K": [20, 20, 20, 21], "600 K": [19, 19, 19, 20], "900 K": [18, 18, 18, 18]}}, "undoped_seebeck_coefficient_microvolt_per_K": {"300 K": 0, "600 K": 0, "900 K": -4}, "undoped_seebeck_coefficient_with_scattering_by_density_of_states_microvolt_per_K": {"300 K": 12, "600 K": 13, "900 K": 10}, "undoped_seebeck_coefficient_by_axis_microvolt_per_K": {"best conducting": {"300 K": 3, "600 K": 4, "900 K": -1}, "second": {"300 K": -7, "600 K": -8, "900 K": -10}, "third": {"300 K": -8, "600 K": -17, "900 K": -23}}, "undoped_conductivity_over_relaxation_time_1e18_per_ohm_m_s": {"300 K": 81, "600 K": 83, "900 K": 83}, "undoped_conductivity_over_relaxation_time_by_axis_1e18_per_ohm_m_s": {"best conducting": {"300 K": 170, "600 K": 180, "900 K": 180}, "second": {"300 K": 54, "600 K": 53, "900 K": 51}, "third": {"300 K": 20, "600 K": 19, "900 K": 18}}, "undoped_carriers_of_each_sign_per_cm3": {"300 K": 2.7e+21, "600 K": 2.6e+21, "900 K": 2.6e+21}, "fermi_level_above_the_conduction_band_bottom_eV": {"300 K": [0.44, 0.44, 0.45, 0.53], "600 K": [0.43, 0.44, 0.44, 0.52], "900 K": [0.43, 0.43, 0.44, 0.52]}, "conductivity_mass_in_electron_masses": {"300 K": [1.9, 1.9, 1.9, 2.0], "600 K": [1.8, 1.8, 1.8, 1.9], "900 K": [1.7, 1.7, 1.7, 1.8]}, "seebeck_mass_in_electron_masses": {"300 K": [0.34, 0.35, 0.46, 1.1], "600 K": [0.35, 0.36, 0.41, 0.82], "900 K": [0.5, 0.5, 0.51, 0.67]}, "highest_power_factor_over_relaxation_time_1e10_W_per_m_K2_s": {"300 K": 0.097, "600 K": 0.089, "900 K": 0.14}, "doping_at_that_power_factor_per_cm3": {"300 K": 1e+21, "600 K": 1e+21, "900 K": 1e+17}, "seebeck_coefficient_at_that_power_factor_microvolt_per_K": {"300 K": -3, "600 K": -3, "900 K": -4}, "overlap_of_these_bands_eV": 1.08}, "ground_state": {"method": "r²SCAN+rVV10", "program": "dft", "energy_above_hull_meV_per_atom": 127, "magnetic_order": "none"}, "notes_on_the_results": {"notes": ["The undoped crystal's own electrons and holes change the coefficient by 10 μV/K or more up to 10²¹ per cm³ at 300 K, up to 10²¹ at 600 K and up to 10²¹ at 900 K, and the second set's often at heavier doping and lower temperature too. Those values hang on the overlap, and on giving electrons and holes the same relaxation time. r²SCAN can close a real gap. HSE06 gives these bands no gap.", "The bands have an overlap of 1.08 eV, against an overlap of 1.21 eV without spin–orbit coupling. A narrow gap or an overlap can change much with the method, and these results with it.", "Within 0.3 eV of their bottom, the conduction bands have minima at the zone-boundary point k = (0.5, 0, −0.5) (one valley), at a point near k = (0.5, 0.11, 0) (2 valleys, 0.05 eV higher) and at a point near k = (0.23, 0.21, −0.19) (4 valleys, 0.24 eV higher). Here k is in the reciprocal axes of the conventional cell. Valleys with a barrier of under 15 meV between them count as one. Where two bands cross, the interpolation can make the crossing look like a valley.", "The sums count the calculated bands' states within 1.2 eV of the band edges, with BoltzTraP2's limit on the Fermi function's argument (fd._FD_XMAX) set to 60. For the second set, our script finds the mean squared velocity at each energy in bins of 0.005 meV, on up to eight randomly shifted k-meshes.", "BoltzTraP2 interpolated the bands from 4,051 k-points that symmetry leaves distinct, and misses further points in and around the overlap by about 1 meV. The crystal's lattice planes lie up to 10.4 Å apart, so each k-point near a band edge was put on a line of 16 across the zone, at right angles to those planes. As a check, the sums were repeated with lines of half as many, and with a Fourier series that is smoother from one line to the next, and on a coarser mesh of the interpolated bands, each time with other random shifts. That changes the given tables of Seebeck coefficients and conductivities by 2% or less, with a coefficient's size taken as at least 86 μV/K and at most 500.", "If the real crystal has a gap, even HSE06 may leave it too narrow or closed, since the structure was relaxed without one, which can move the bonds that set it.", "The undoped values hang on the overlap, and the coefficient above all on the assumption that electrons and holes have the same relaxation time. At 900 K the two sets disagree even in its sign, so the bands alone don't settle it.", "The highest power factor is sought among the dopings of 10¹⁷ to 10²¹ per cm³ that give the coefficient the carriers' own sign, and leave the Fermi level within 0.5 eV of the overlap. At 300, 600 and 900 K it is still rising at one of those limits. At 300, 600 and 900 K its coefficient is under 100 μV/K in size, so the carriers' own conduction of heat would leave a poor thermoelectric."]}, "run_times": {"this_property": ["r²SCAN single point (10 atoms, 36 k-points): 7 s on 4 vCPUs (AMD EPYC 9R45).", "r²SCAN single point (10 atoms, 294 k-points): 12 s on 16 vCPUs (AMD EPYC).", "r²SCAN single point with band energies (10 atoms, 150 k-points, bands at 190 k-points): 17 s on 16 vCPUs (AMD EPYC).", "r²SCAN+SOC single point with band energies, 7 runs (10 atoms, 168 k-points): from 32 s (bands at 44 k-points) to 84 s (bands at 146 k-points) on 16 vCPUs (AMD EPYC), summing to 7.9 min.", "r²SCAN+SOC single point with band energies, 14 runs (10 atoms, 168 k-points): from 94 s (bands at 231 k-points) to 6.2 min (bands at 232 k-points) on 16 vCPUs (Intel Xeon), summing to 50 min.", "BoltzTraP2, band interpolation and Boltzmann transport, 4 runs (10 atoms, 11 bands): from 2.4 min to 4.4 min (both of those: 4,051 irreducible k-points) on 16 vCPUs, summing to 13 min.", "BoltzTraP2, band interpolation and search for valleys (10 atoms, 11 bands, 813 irreducible k-points): 23 s on 4 vCPUs (Intel Xeon).", "Together these used 19 vCPU-hours."]}}